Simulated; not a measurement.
{"film": "amorphous As₂Se₃", "guest": "Re", "charge": "0", "method": "Plane-wave PAW DFT in our DFT code, at Γ, in fixed periodic cells with one added atom of the guest. Many starts were proposed by a learned potential, and r²SCAN found every structure here, with a cutoff of 330 eV, coarse grids and a held total spin. Energies are single points at those structures, with a free spin and the program's search for lower electronic states, in r²SCAN, r²SCAN+rVV10 and PBEsol at 570 eV, and in HSE06 and DD-PBE0 at 510 eV. (The cutoffs are smooth, and the program's warnings quote their upper ends, 10% higher.) Another method may prefer another site, spin or path than r²SCAN's. DD-PBE0 is PBE0 with 1/ε∞ of exact exchange, here 0.13. A full shell with a wide gap was tested for a magnetic state only in r²SCAN. There is no spin–orbit coupling, and no thermal or zero-point term. A cell's highest filled and lowest empty Kohn–Sham levels are given where they lie at the guest, shifted for its images, which can put them outside the gap.", "cells": "The film is modelled by 6 periodic cells, with no surface, which were chosen from 10 for a low energy and a wide gap. First a learned NEP potential quenched them from the melt at a median rate of about 0.5 K/ps under 0.3 GPa, and the learned PET-MAD-S 1.6 annealed those. r²SCAN, in an earlier build of our DFT code, then aged each by keeping whichever of over 100 local disturbances lowered it, and r²SCAN+rVV10 relaxed it to zero stress. This record uses 2 of them.", "check_against_measurements": "This film and charge haven't been checked. In the method's main check, which it missed, singly charged ions' barriers in SiO₂ and As₂Se₃ were about a quarter too low. Six looser comparisons were from 56% too low to 31% too high, and four disputed or doubtful measurements were missed by factors of 2 to 9.", "known_errors": "Cells' barriers scatter by a median 21% of their mean. A missed chain leaves a barrier too high, and a missed site too low. Searched twice as hard from another seed, 11 barriers under 2.8 eV moved by a mean of 7% (37% at worst). Higher ones are usually too high: 11 moved by a mean of 12% (39% at worst), mostly downwards. The RPA, at r²SCAN's structures, differed from 113 full shells' barriers by a mean of 4%, and VASP's r²SCAN from 14 barriers by 1%. In cells four times as large, 9 barriers at charge +1 moved by a mean of 1.4%, and 3 other saddles weren't found again. Real films have rarer and deeper traps, and other defects, than a few small cells do.", "film_alone": {"atoms_in_a_cell": {"As": 42, "Se": 63}, "density_g_per_cm3": 4.47, "r²SCAN_permittivity_at_Γ_as_a_median_of_three_cells": {"static": 10.57, "optical": 7.47}, "gap_at_Γ_eV": {"r²SCAN": 1.52, "r²SCAN+rVV10": 1.5, "PBEsol": 1.23, "HSE06": 2.0, "DD-PBE0": 2.0}, "flaws_summed_over_these_cells": {"As with 4 bonds": 1, "Se with 3 bonds": 2, "Se with 1 bonds": 1}}, "definitions": "A cell's barrier is the highest top on the lowest chain of hops found that takes the guest from its lowest site to a site at least 10 Å away, and counts from the lowest site. The search, in r²SCAN, pulled the guest from the low sites in many directions, ran elastic bands between some of them, converged the saddles that mattered, and relaxed to both sides of each. The other methods were run only at the first site and r²SCAN's one or two highest tops, so they can miss their own highest. It's that atom's own barrier, with no field and no other defect. The charge is the whole cell's, and the barrier has no correction for its images. The film's strain energy is that of its atoms as they stand, with the guest taken away, over the untouched film. Its lasting change compares the last site with the first, each emptied and relaxed. Two of the film's atoms count as bonded up to 0.33 Å over their covalent radii's sum, unless both are Si, Ge, B or P and they share two or more N, O or C neighbours. A bond is listed as broken or made only if their distance also changes by over 0.5 Å, and a metal's contacts with metals, Si or Ge aren't listed.", "this_charge's_mean_energy_over_the_stablest_at_mid-gap_eV": {"r²SCAN": 0.0, "HSE06": 0.0}, "mean_barrier_eV": {"r²SCAN": 2.54, "r²SCAN+rVV10": 2.5, "PBEsol": 2.55, "HSE06": 2.79, "DD-PBE0": 2.56}, "methods_spread_percent_of_r²SCAN's": 11, "methods_agree_on_the_cells'_order": true, "rates": {"about": "log₁₀ of the rate a second of such a move, from each method's mean barrier, with an assumed prefactor of 10¹³ a second, no field, and the film and the charge unchanged. An error of 0.2 eV is 1.5 powers of ten at 400 °C.", "100 °C": {"r²SCAN": -21.3, "r²SCAN+rVV10": -20.8, "PBEsol": -21.4, "HSE06": -24.7, "DD-PBE0": -21.6, "r²SCAN's_slowest_and_fastest_cells": [-27.3, -15.1]}, "400 °C": {"r²SCAN": -6.0, "r²SCAN+rVV10": -5.7, "PBEsol": -6.1, "HSE06": -7.9, "DD-PBE0": -6.2, "r²SCAN's_slowest_and_fastest_cells": [-9.4, -2.6]}}, "by_cell": {"cell 1": {"search": "410 pulls (186 of them drawing together atoms of the film that had lost a bond) and 17 bands met 344 sites and 33 converged saddles, in 26,924 force calls, of which the last 4,922 gained little or nothing.", "barrier_eV": {"r²SCAN": 2.08, "r²SCAN+rVV10": 2.06, "PBEsol": 2.32, "HSE06": 2.36, "DD-PBE0": 2.1}, "r²SCAN": {"lowest_site": {"film's_bonds_changed": {"broken": {"As–Se": 5, "Se–Se": 1}, "made": {"As–Se": 3}}, "neighbours_Å": "Se 2.47, Se 2.50, As 2.50, As 2.52, Se 2.52, Se 2.56, Se 2.69", "guest's_Bader_charge_e": 0.74, "cell's_moment_μB": 1.0, "guest's_Hirshfeld_moment_μB": 0.58, "highest_filled_level": {"over_the_film's_valence_edge_eV": 0.24, "share_on_the_guest": 0.18}, "lowest_empty_level": {"over_the_film's_valence_edge_eV": 0.9, "share_on_the_guest": 0.36}, "film's_strain_energy_eV": 3.31, "atoms_within_3.6_Å_of_the_guest_xyz": "Se 0.97 -1.62 1.60; Se -2.06 -1.20 -0.74; As 1.96 1.36 0.75; As -1.21 0.78 2.07; Se -1.14 2.24 0.14; Se 1.22 -2.12 -0.74; Se -0.20 0.71 -2.59"}, "highest_top": {"distance_from_the_lowest_site_Å": 2.2, "film's_bonds_changed_since_then": {"broken": {"Se–Se": 1}, "made": {"Se–Se": 1}}, "neighbours_Å": "Se 2.45, Se 2.49, Se 2.50, As 2.52, Se 2.58, Se 2.64, Se 3.12", "guest's_Bader_charge_e": 0.8, "cell's_moment_μB": 1.0, "guest's_Hirshfeld_moment_μB": 0.61, "highest_filled_level": {"over_the_film's_valence_edge_eV": 0.48, "share_on_the_guest": 0.26}, "lowest_empty_level": {"over_the_film's_valence_edge_eV": 0.97, "share_on_the_guest": 0.3}, "film's_strain_energy_eV": 4.54, "atoms_within_3.6_Å_of_the_guest_xyz": "Se 1.98 -0.12 1.43; Se -1.40 0.24 -2.04; Se 1.70 -0.59 -1.73; As -1.68 1.59 1.00; Se -0.22 -2.56 -0.31; Se 0.18 2.63 -0.08; Se -1.43 -1.16 2.52"}, "hops": [{"top_eV": 2.08, "neighbours_at_the_top_Å": "Se 2.45, Se 2.49, Se 2.50, As 2.52, Se 2.58, Se 2.64, Se 3.12", "next_site_eV": 0.85, "neighbours_there_Å": "Se 2.34, As 2.50, Se 2.52, Se 2.54, As 2.58, Se 2.73, Se 2.73", "guest_moves_Å": 3.5, "film's_largest_move_Å": 2.8, "lesser_sites_passed": 4}, {"top_eV": 1.78, "top_is": "the highest point of a pull or a band, as no saddle converged", "neighbours_at_the_top_Å": "As 2.39, Se 2.43, Se 2.49, As 2.52, Se 2.61, As 2.65, Se 2.83", "next_site_eV": 0.97, "neighbours_there_Å": "Se 2.50, Se 2.53, As 2.58, As 2.60, As 2.61, Se 2.62, As 2.68, Se 2.81", "guest_moves_Å": 2.4, "film's_largest_move_Å": 2.2, "lesser_sites_passed": 2}, {"top_eV": 1.96, "neighbours_at_the_top_Å": "Se 2.39, Se 2.51, As 2.52, As 2.52, As 2.53, Se 2.65, As 2.85", "next_site_eV": 1.18, "neighbours_there_Å": "Se 2.43, As 2.50, As 2.53, As 2.56, Se 2.58, Se 2.60, Se 2.72", "guest_moves_Å": 1.2, "film's_largest_move_Å": 1.9, "lesser_sites_passed": 7}, {"top_eV": 1.97, "neighbours_at_the_top_Å": "Se 2.42, As 2.48, Se 2.53, As 2.54, Se 2.56, Se 2.65", "next_site_eV": 0.68, "neighbours_there_Å": "Se 2.45, Se 2.49, As 2.50, As 2.52, As 2.59, Se 2.60, Se 2.61", "guest_moves_Å": 1.5, "film's_largest_move_Å": 1.5, "lesser_sites_passed": 6}, {"top_eV": 1.43, "neighbours_at_the_top_Å": "Se 2.31, Se 2.33, Se 2.49, As 2.53, As 2.57, As 3.13", "next_site_eV": 0.61, "neighbours_there_Å": "Se 2.36, As 2.44, Se 2.45, Se 2.53, As 2.57, Se 2.64", "guest_moves_Å": 2.0, "film's_largest_move_Å": 2.2, "lesser_sites_passed": 2}, {"top_eV": 1.97, "neighbours_at_the_top_Å": "Se 2.36, As 2.38, Se 2.46, Se 2.48, Se 2.72, Se 3.01", "next_site_eV": 1.6, "neighbours_there_Å": "Se 2.35, Se 2.39, As 2.56, As 2.56, Se 2.58, Se 2.67", "guest_moves_Å": 1.6, "film's_largest_move_Å": 1.6, "lesser_sites_passed": 4}], "film's_bonds_changed_at_the_end": {"broken": {"As–Se": 6, "Se–Se": 1}, "made": {"As–Se": 4, "Se–Se": 3}}, "lasting_change_in_the_film_eV": -0.49}}, "cell 2": {"search": "362 pulls (145 of them drawing together atoms of the film that had lost a bond) and 8 bands met 382 sites and 6 converged saddles, in 23,024 force calls, of which the last 8,864 gained little or nothing.", "barrier_eV": {"r²SCAN": 2.99, "r²SCAN+rVV10": 2.95, "PBEsol": 2.79, "HSE06": 3.22, "DD-PBE0": 3.02}, "r²SCAN": {"lowest_site": {"film's_bonds_changed": {"broken": {"As–Se": 8, "Se–Se": 1}, "made": {"As–Se": 7}}, "neighbours_Å": "Se 2.41, Se 2.46, Se 2.47, As 2.56, As 2.59, Se 2.59, Se 2.61", "guest's_Bader_charge_e": 0.85, "cell's_moment_μB": 1.0, "guest's_Hirshfeld_moment_μB": 0.35, "lowest_empty_level": {"over_the_film's_valence_edge_eV": 0.64, "share_on_the_guest": 0.24}, "film's_strain_energy_eV": 4.13, "atoms_within_3.6_Å_of_the_guest_xyz": "Se 1.99 0.24 -1.34; Se -0.21 2.29 0.85; Se -1.58 0.58 -1.81; As -0.71 -1.58 -1.88; As 1.17 0.27 2.29; Se -1.83 -0.72 1.69; Se 1.05 -1.98 1.34"}, "highest_top": {"distance_from_the_lowest_site_Å": 5.4, "film's_bonds_changed_since_then": {"broken": {"As–Se": 1}, "made": {"As–Se": 2}}, "neighbours_Å": "Se 2.28, Se 2.38, Se 2.45, Se 2.47, As 2.63, Se 2.86", "guest's_Bader_charge_e": 0.75, "cell's_moment_μB": 1.0, "guest's_Hirshfeld_moment_μB": 0.01, "film's_strain_energy_eV": 4.52, "atoms_within_3.6_Å_of_the_guest_xyz": "Se -0.19 1.51 1.69; Se -0.35 1.81 -1.51; Se 2.29 -0.14 -0.85; Se -2.43 -0.38 -0.11; As 2.16 -0.08 1.50; Se 0.20 -2.83 0.34"}, "hops": [{"top_eV": 2.6, "top_is": "the highest point of a pull or a band, as no saddle converged", "neighbours_at_the_top_Å": "Se 2.33, Se 2.39, Se 2.39, As 2.42, As 2.60, As 3.06", "next_site_eV": 0.58, "neighbours_there_Å": "Se 2.34, Se 2.37, As 2.38, As 2.52, Se 2.52, Se 2.73", "guest_moves_Å": 1.6, "film's_largest_move_Å": 3.5, "lesser_sites_passed": 1}, {"top_eV": 2.99, "top_is": "the highest point of a pull or a band, as no saddle converged", "neighbours_at_the_top_Å": "Se 2.28, Se 2.38, Se 2.45, Se 2.47, As 2.63, Se 2.86", "next_site_eV": 1.39, "neighbours_there_Å": "Se 2.27, Se 2.40, As 2.50, Se 2.55, Se 2.62, Se 2.79", "guest_moves_Å": 3.9, "film's_largest_move_Å": 2.5, "lesser_sites_passed": 3}, {"top_eV": 2.78, "top_is": "the highest point of a pull or a band, as no saddle converged", "neighbours_at_the_top_Å": "Se 2.28, Se 2.34, Se 2.52, As 2.64, Se 2.71", "next_site_eV": 0.86, "neighbours_there_Å": "Se 2.27, Se 2.40, Se 2.47, As 2.55, Se 2.59, As 2.66", "guest_moves_Å": 1.2, "film's_largest_move_Å": 1.8}, {"top_eV": 1.86, "top_is": "the highest point of a pull or a band, as no saddle converged", "neighbours_at_the_top_Å": "Se 2.32, As 2.47, Se 2.57, Se 2.57, As 2.67, Se 2.70, Se 2.71", "next_site_eV": 1.03, "neighbours_there_Å": "Se 2.33, As 2.37, Se 2.53, Se 2.53, Se 2.57, Se 2.62", "guest_moves_Å": 1.7, "film's_largest_move_Å": 1.8}, {"top_eV": 2.27, "neighbours_at_the_top_Å": "As 2.32, Se 2.43, Se 2.46, Se 2.52, Se 2.59, Se 2.80", "next_site_eV": 0.89, "neighbours_there_Å": "Se 2.31, Se 2.45, Se 2.46, Se 2.53, Se 2.58, As 2.59", "guest_moves_Å": 1.3, "film's_largest_move_Å": 2.1, "lesser_sites_passed": 1}, {"top_eV": 2.08, "neighbours_at_the_top_Å": "Se 2.27, Se 2.34, Se 2.38, Se 2.38", "next_site_eV": 1.88, "neighbours_there_Å": "Se 2.32, Se 2.38, Se 2.40, Se 2.53, As 2.69, As 2.81", "guest_moves_Å": 2.0, "film's_largest_move_Å": 1.7, "lesser_sites_passed": 1}], "film's_bonds_changed_at_the_end": {"broken": {"As–Se": 9}, "made": {"As–Se": 7, "As–As": 2, "Se–Se": 1}}, "lasting_change_in_the_film_eV": -0.21}}}, "doubts": ["Some of these results are doubtful; see the notes after them."], "notes_on_the_results": {"doubts": ["At the lowest site in cell 1, the guest binds to or undoes a flaw of the cell's own (As with 4 bonds, Se with 3 bonds), which may hold some of the charge, and may be rarer in a real film.", "At the highest top in cell 2, in r²SCAN, r²SCAN+rVV10, PBEsol, HSE06 and DD-PBE0, much of the spin lies in the film, away from the guest.", "The highest top in cell 2 is the highest point of a pull or a band, as no saddle converged, so it's rough.", "At the lowest site in cell 2, the guest binds to or undoes a flaw of the cell's own (Se with 1 bonds), which may hold some of the charge, and may be rarer in a real film."]}, "run_times": ["further relaxations at one charge, in r²SCAN at the searches' cutoff, in our DFT code, 2 runs (106 atoms): 266 to 301 s each on one H100.", "a stretch of the search for hops, in r²SCAN at the searches' cutoff, in our DFT code, 6 runs (106 atoms): 309 to 4,250 s each on one H100.", "searches for saddles and their ends with a learned potential, and not DFT, 4 runs (106 atoms): 687 to 850 s each on one shared H100.", "single points in r²SCAN, with the search for lower states, in our DFT code, 8 runs (105 to 106 atoms): 612 to 3,820 s each on 8 vCPUs (AMD EPYC 9755).", "single points in r²SCAN, then r²SCAN+rVV10, then PBEsol, with the search for lower states, in our DFT code, 5 runs (106 atoms): 846 to 1,159 s each on 8 vCPUs (AMD EPYC 9755).", "single points in HSE06, then DD-PBE0, with the search for lower states, in our DFT code, 5 runs (106 atoms): 52 to 64 s each on one H100.", "relaxations of the film with the guest taken out, in r²SCAN at the searches' cutoff, in our DFT code, 2 runs (105 atoms): 634 to 648 s each on 4 vCPUs (AMD EPYC 9755).", "bands that could complete a lower chain, in r²SCAN at the searches' cutoff, in our DFT code (106 atoms): 217 s on one H100."]}